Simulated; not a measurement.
{"formula": "NpPu2F11", "space_group": "Ibam", "property": "magnetic ground state among collinear orders", "method": {"name": "r²SCAN+U (U = 1 eV on Np and 1 eV on Pu)", "program": "dft", "known_error": "Our tests don't give its error for the magnetic order of a compound of Np or Pu, and it can choose the wrong order, or give one to a crystal that really has none."}, "notes": ["The moments are spins alone, and a site's is that within a sphere whose radius is about 0.4 of its atom's shortest bond.", "The values with spin–orbit coupling rest on a further run, with no atom moved and the spins started along c. All the others leave it out. A small change in an actinide's spin doesn't show that the coupling matters little.", "The polarisation is averaged over about 0.1 eV.", "The moments on neptunium and plutonium are the spins alone, without the orbital moment, which opposes the spin and is usually as large or larger. The real moments on neptunium and plutonium, and their order, may be quite different, or they may vanish."], "caution": "Some of these results are doubtful; see the notes after them.", "values": {"magnetic_order": "ferromagnetic", "kind_of_order_is_decided_in_this_method": false, "net_moment_μB_per_formula_unit": 12.0, "magnetisation_T": 0.57, "site_moments_μB": {"Np": 2.67, "Pu": 3.94}, "spin_polarisation_at_fermi_level_percent": 100, "whole_band_gap_of_the_insulating_spin_eV": 5.16, "with_spin_orbit": {"sizes_of_spin_moments_μB": {"Np": 2.54, "Pu": 3.77}, "net_spin_moment_μB_per_formula_unit": 11.54}, "without_it_on_the_same_k_points": {"sizes_of_spin_moments_μB": {"Np": 2.67, "Pu": 3.94}, "net_spin_moment_μB_per_formula_unit": 12.0}, "list_of_orders": [{"order": "parallel spins", "energy_meV_per_magnetic_atom": 0}, {"order": "spins opposed in half of the Np–Pu pairs at 4.49 Å, half at 4.52 Å, none of the Pu–Pu pairs at 4.53 Å and all at 5.96 Å", "energy_meV_per_magnetic_atom": 1.0}, {"order": "Np opposed to Pu (spins opposed in all of the Np–Pu pairs at 4.49 Å, all at 4.52 Å, none of the Pu–Pu pairs at 4.53 Å and none at 5.96 Å)", "energy_meV_per_magnetic_atom": 2.1}]}, "structure": {"cell": {"a": 8.351, "b": 10.629, "c": 10.992}, "sites": [["Np", "4a", 0, 0, 0.25], ["Pu", "8j", 0.1425, 0.3188, 0], ["F", "4d", 0.5, 0, 0], ["F", "8j", 0.1275, 0.7164, 0], ["F", "16k", 0.091, 0.17, 0.144], ["F", "16k", 0.2135, 0.0661, 0.3625]], "relaxed_in": "r²SCAN+U (U = 1 eV on Np and 1 eV on Pu)", "starting_structure": "a calculated one from the Alexandria database"}, "ground_state": {"method": "r²SCAN+U", "program": "dft", "energy_above_hull_meV_per_atom": 49}, "notes_on_the_results": {"notes": ["By their coarse meshes of k-points, the list's energies can be several meV off.", "The magnetic order is undecided, since the lowest states are too close to rank with confidence. One of them has opposed spins and no net moment, and the values are for another. The pairs that F bridges at over 140° are Pu–F–Pu at 4.42 Å (160°) and 4.53 Å (180°); and Np–F–Pu at 4.49 Å (159°) and 4.52 Å (165°).", "This is the lowest state found from 19 collinear starts. The list's distances and energies, per Np or Pu atom, are from rougher runs with fewer k-points, on the structure relaxed from parallel spins. With the full k-points, and relaxed only where that promised a gain, the best other state lies 1.0 meV per Np or Pu atom higher. The list leaves out further states, from +2.8 up.", "The electrons with a U may settle in several states, and this is the lowest that a search found in this cell. A run that starts from free atoms' orbitals, with high parallel spins, ends instead in another metallic state. That lies 15 meV per atom above the lowest state that a search of the orbitals finds, with both on a starting guess that a learned potential had relaxed and DFT hadn't.", "The ground state's Fermi level lies about 0.1 eV above a gap of about 1.4 eV, with 2 electrons between them for every 28 atoms. It is a half-metal, with its gap in the minority spin.", "The crystal comes out as a metal with its U, which suits insulators: a U favours moments, and an order of charges or orbitals that would open a gap can be missed."]}}